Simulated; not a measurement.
{"film": "amorphous In–Ga–Zn oxide (In:Ga:Zn = 3:2:1)", "defect": "an oxygen vacancy", "series": "Oxygen vacancies in amorphous In–Ga–Zn oxide (In:Ga:Zn = 3:2:1), from site to site", "method": "Plane-wave PAW DFT in our DFT code, at the one k-point (¼, ¼, ¼) and at the film's own fixed lattice. r²SCAN found the structures, with the middle of a smooth cutoff at 330 eV in the searches and then at 540 eV. HSE06, DD-PBE0 and HISS are single points at those structures, at 510 eV. DD-PBE0 has 1/ε∞ = 0.267 of exact exchange, by the film's calculated ε∞, and HISS is a double range-separated hybrid. An even number of electrons was relaxed without spin, and then tested for a lower magnetic state in r²SCAN, but in the hybrids only at saddles with a narrow gap. \"HSE06, relaxed\" is no single point, but has each structure converged again in HSE06. At each charge DFT relaxed starting structures about the site, and for a full shell that stayed there a learned potential proposed more. The lowest form at the site was taken, which needn't be the lowest in the cell. Where hops were searched, it then settled, step by step, into any lower minimum that it reaches with its electrons kept, either over less than 0.2 eV or, if that minimum is no hop away, by a way no higher than its lowest hop. Values are for the settled form unless they say otherwise. A vacancy lies at that O site of the perfect film which is left over when all O are matched to those by the least movement, so it can move while trapped electrons stay on some of the same metals. An ionised one often settles at another site, and its main level then includes that move. Annealing, which wasn't done, would let an ionised one find lower sites and the glass close up further about it, and so raise its levels. A formation energy has the Fermi level at the conduction edge, counts O from ½O₂ and H from ½H₂ at rest, and has Kumagai and Oba's correction for a charge's images. A level (q/q′) is the Fermi level at which those charges tie. Levels are counted from the same method's conduction edge in the perfect cell, with its atoms at rest, so a negative one is in the gap and a positive one in the band. That edge is at Γ, from a 2×2×2 mesh. Electrons that spread over more than a quarter of the atoms are the band's, and give no value. Atoms' shares and charges, lengths and harmonic wavenumbers are r²SCAN's. A free energy adds the ideal gas and three modes for each atom that comes or goes, and no other change in the film's vibrations or edges. To see whether the glass itself had relaxed, each full shell's form was undone, with any missing O put back in the best of up to 25 holes. A form one hop away wasn't, and may include such a gain. It's the end of one of the lowest few hops, and others may end lower. In, Ga and Zn count as bonded to O within 2.65, 2.35 and 2.5 Å, and to H within 2.45, 2.2 and 2.25. A bond to O is broken or made if it passes that by 0.15 Å on both sides. Coordinates are in Å from the O, the vacant site, the H or the middle of two H.", "film's_making": "The film is modelled by 8 cubic, periodic and stoichiometric cells of 174 atoms, with no surface and no hydrogen of their own. A learned potential cooled each from a melt, at 10 K/ps from 1,900 to 700 K, at no pressure. r²SCAN relaxed the cells to zero pressure, though a cube keeps a shear stress of about 1 GPa, and aged them: it put a vacancy (neutral, and +2) or a proton at each O, or a hydride beside each metal atom, relaxed, undid that and relaxed again, and kept any form that was over 0.04 eV lower with no O–O or metal–metal bond. A wider search can still find lower ones. A sputtered or ALD film isn't made so, and its structure may differ.", "known_errors": "At 34 sites r²SCAN's search was repeated with twice the effort and another seed. Of their 60 forms, 49 kept their energy within 0.05 eV. Seven came out lower, by up to 0.4 eV (about 30% of r²SCAN's gap), and four higher, by up to 0.75. Forms in five compositions were relaxed again in cells eight times as large, in r²SCAN at the lower cutoff and with no new search. Some bare vacancies then gave their electrons to the band, and fell by 0.4 to 1.5 eV (30% of r²SCAN's gap or more), so the small cell can hold forms that a film wouldn't. They were all three neutral ones whose filled level lay within 0.3 eV of the conduction edge, three of 13 from there to 0.7, and seven of nine at +1 within 0.6, but none of 13 deeper forms. With electrons kept at the defect, 39 levels moved by 0.05 eV (root mean square; 4% of that gap), and 81 formation energies by 0.06, but 20 others, in which more than five atoms move over 0.5 Å, by 0.18 (15%). At the same structures, 16 r²SCAN levels differed in VASP by 0.04 eV, and 40 formation energies by 0.07 (root mean squares; 3 and 5% of the gap). From each method's conduction edge, 29 levels lay on average 0.57 eV higher in r²SCAN than in the RPA with G₀W₀'s edge, and 0.40 higher in HSE06 (19 and 14% of G₀W₀'s gap). DD-PBE0's and HISS's differed from the RPA's by 2 and 5% of it (root mean squares), though their gaps are 17% wider. Where the ionised vacancy barely stays at its site, how far it settles depends on the search. ", "lab_check": "We found no measured thermodynamic level or formation energy of this defect in an amorphous film, so those and their trends with composition are unchecked. In crystalline ZnO, each method makes the vacancy deep, with no stable +1 charge, as is observed. Its filled level's depth there was 32% (1.0 eV) less than its absorption peak's energy in HSE06, which misses our bar of 0.8 eV, and 9 to 11% less in DD-PBE0 and HISS. With no bar set, 53 neutral vacancies' filled levels in amorphous InGaZnO₄ were compared with the mean optical depths of states in two sorts of transistor, which were put down to vacancies only by comparison with DFT. On average HSE06's were 17 and 31% too shallow, DD-PBE0's 36 and 13% too deep, and HISS's within 15%. HSE06's gap of amorphous InGaZnO₄ is 21% under measured ones, and DD-PBE0's and HISS's are 8 to 9% over.", "cell": {"atoms": "In36 Ga24 Zn12 O102", "side_Å": 12.99, "film's_density_g/cm³": 6.15}, "site": "cell 3, site 121 (InGa2), an O that was chosen at random, apart from its cell's others", "that_O_in_the_perfect_film": {"its_metals_(and_how_many_O_each_has)": "Ga at 1.84 Å (4 O), Ga at 1.92 Å (5 O), In at 2.08 Å (6 O)", "Bader_charge_e": -1.29, "electron's_potential_energy_over_the_mean_at_O_eV": 0.33, "atoms_within_3.5_Å_xyz": "O 0.00 0.00 0.00; Ga -1.14 -0.28 -1.41; Ga -0.69 1.00 1.48; In 0.39 -1.99 0.44; O 1.09 0.83 2.25; O -1.44 -2.09 -0.90; O -2.21 -0.20 1.60; O -0.69 2.65 0.47; O -0.11 -0.19 -2.95; O -2.24 1.15 -1.61; O 1.35 -2.50 -1.43; O -0.35 -1.95 2.67; O 2.27 -1.96 1.53; O 2.38 2.50 -0.35; Ga 2.28 2.16 1.49; Ga 1.34 -1.36 -2.93"}, "cell's_gap_eV": {"r²SCAN": 1.45, "HSE06": 2.5, "DD-PBE0": 3.36, "HISS": 3.44, "HSE06, relaxed": 2.59}, "calculated_static_permittivity_in_the_correction": 14.0, "charges": [{"charge": "+2", "starting_structures": "28, of which 2 went to another place or bonding", "film's_change": {"furthest_move": "O by 1.43 Å", "move_over_0.5_Å": "21 O, 4 Zn, 4 Ga and 1 In", "bonds_broken": "9 In–O, 3 Ga–O and 5 Zn–O", "bonds_made": "8 In–O, 5 Ga–O and 4 Zn–O"}, "atoms_within_3.5_Å_xyz": "O 0.56 0.02 1.68; In 0.49 -1.77 0.40; O -1.04 -1.62 -1.03; Ga -1.00 0.95 1.73; O -0.80 2.32 0.45; Ga -1.47 -0.31 -2.21; O 2.00 -1.90 -1.27; O 0.10 0.10 -3.09; O -1.17 -2.47 1.62; O -2.25 1.29 -1.87; O -2.51 -0.12 1.98; Ga 1.44 -1.13 -2.87; O 2.42 2.39 -0.48; O 2.22 -2.09 1.67", "formation_energy_eV": {"r²SCAN": 1.96, "HSE06": 2.21, "DD-PBE0": 3.0, "HISS": 3.46, "HSE06, relaxed": 2.3}, "of_which_the_images'_correction_in_r²SCAN_eV": 0.25}, {"charge": "+1", "starting_structures": "4, of which 4 gave electrons to the conduction band", "no_form": "r²SCAN found none here, and the hybrids weren't tried."}, {"charge": "0", "starting_structures": "31, of which 8 gave electrons to the conduction band", "trapped_electrons": {"of_the_highest_filled_level": "Ga with 3 O has 23% (and gains 0.68 e), In with 5 O has 14% (and gains 0.38 e)", "closest_of_those_metals": "Ga–In at 2.63 Å, against 2.95 in the perfect film"}, "film's_change": {"furthest_move": "O by 0.35 Å", "bonds_broken": "1 In–O", "bonds_made": "1 Zn–O"}, "atoms_within_3.5_Å_xyz": "Ga -0.93 -0.23 -1.20; In 0.40 -1.84 0.39; Ga -0.81 1.11 1.66; O 0.99 0.68 1.94; O -2.20 -0.14 1.60; O -1.47 -2.15 -0.88; O -0.72 2.61 0.51; O -2.13 1.13 -1.56; O -0.08 -0.21 -2.88; O 1.37 -2.56 -1.46; O -0.37 -1.92 2.67; O 2.28 -1.92 1.51; O 2.32 2.43 -0.41; Ga 2.22 2.13 1.45", "trapped_electrons'_Kohn–Sham_level_eV": {"r²SCAN": -0.31, "HSE06": -0.8, "DD-PBE0": -1.56, "HISS": -1.27, "HSE06, relaxed": -0.97}, "formation_energy_eV": {"r²SCAN": 3.78, "HSE06": 3.64, "DD-PBE0": 3.7, "HISS": 4.16, "HSE06, relaxed": 3.64}}], "level_(+2/0)_from_the_conduction_edge_eV": {"r²SCAN": 0.91, "HSE06": 0.71, "DD-PBE0": 0.35, "HISS": 0.35, "HSE06, relaxed": 0.67}, "stable_charge_at_the_conduction_edge,_before_any_hop": {"r²SCAN": "+2", "HSE06": "+2", "DD-PBE0": "+2", "HISS": "+2", "HSE06, relaxed": "+2"}, "those_methods_agree_on_it": true, "repeats": [{"method": "r²SCAN in VASP 6.6.1, with its usual PAW potentials (In_d, Ga_d, Zn, O and H), at 600 eV and at the same k-point and structures. Where a filled level lies within 0.5 eV of the conduction edge, the lower of a singlet and a triplet is taken. A charged cell's PBEsol start warns of BRMIX, as it begins from neutral atoms. The gases, the alignment, the gap and the edge are VASP's own, the last two from a run at Γ alone.", "cell's_gap_eV": 1.42, "formation_energy_by_charge_eV": {"+2": 1.95, "0": 3.77}, "level_(+2/0)_from_the_conduction_edge_eV": 0.91}], "notes": ["At charge +2, the film doesn't go back once the defect is undone, but in r²SCAN stays 0.19 eV over where it began."], "note_on_the_runs": "A run of rough relaxations has up to four, with the time of all and the steps of the longest.", "run_times": ["rough r²SCAN relaxations of a search, in our DFT code, 28 runs (173 to 174 atoms): 66 to 520 s each on 8 vCPUs (AMD EPYC).", "relaxations with a learned potential, and not DFT, 2 runs (173 atoms): 7 to 9 s each on one shared H100.", "r²SCAN relaxation and single point, in our DFT code, 4 runs (173 to 174 atoms): 155 to 204 s each on 8 vCPUs (AMD EPYC).", "single points in HSE06, DD-PBE0, HISS, with the search for lower states, in our DFT code, 3 runs (173 to 174 atoms): 38 to 47 s each on one H200.", "HSE06 relaxation and single point, in our DFT code, 3 runs (173 to 174 atoms): 20 to 26 s each on one H200.", "rough r²SCAN relaxations of a search, in our DFT code (173 atoms): 686 s on 4 vCPUs (AMD EPYC).", "the molecule O₂ in each method, in our DFT code (2 atoms): 291 s on 8 vCPUs (AMD EPYC).", "r²SCAN force constants by finite differences, in our DFT code (174 atoms): 181 s on 8 vCPUs (AMD EPYC).", "single points in r²SCAN, HSE06, DD-PBE0, HISS, with the search for lower states, in our DFT code (174 atoms): 126 s on one H200.", "single points in HSE06, with the search for lower states, in our DFT code (174 atoms): 36 s on one H200."]}